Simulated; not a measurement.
{"formula": "KMnF3", "space_group": "Imma", "property": "effective masses", "method": {"name": "r²SCAN+U without spin–orbit coupling or phonons, as the bare bands' conductivity masses, averaged over each edge's carriers at 300 K", "program": "The DFT code and BoltzTraP2 26.3.1"}, "notes": ["A carrier's mass is the harmonic mean over directions.", "The distance to the next band is the least at one k-point, among the states within 0.1 eV of the edge.", "The moments are held in their order, which a real crystal may have lost at 300 K. Another order, even of nearly the same energy, can halve or double a heavy mass.", "These masses can depend strongly on the U, and with the same U two codes differed by a quarter in one of our tests. Real carriers in such a crystal may hop as small polarons, which are left out.", "Coordinates of k are in the reciprocal axes of the conventional cell.", "The remaining notes are on the crystal's structure and ground state.", "In our tests on five chlorides and bromides, the gap in r²SCAN with a U was up to 1.5 eV too narrow. We have tested no fluoride, whose gap may be several eV too narrow.", "r²SCAN+U can choose the wrong magnetic order, or give one to a crystal that really has none."], "caution": "Some of these results are doubtful; see the notes after them.", "structure": {"cell": {"a": 5.907, "b": 8.34, "c": 5.954}, "sites": [["K", "4e", 0, 0.25, 0.4973], ["Mn", "4a", 0, 0, 0], ["F", "4e", 0, 0.25, 0.9506], ["F", "8g", 0.25, 0.0259, 0.25]], "relaxed_in": "r²SCAN+U (U = 1.7 eV on Mn)", "starting_structure": "a calculated one from the Materials Project"}, "values": {"electron_mass_mₑ": 0.53, "electron_density_of_states_mass_mₑ": 0.52, "effective_density_of_conduction_states_at_300_K_per_cm3": 9.5e+18, "conduction_bottom_at": "Γ", "distance_to_the_next_conduction_band_of_its_spin_eV": 1.52, "hole_mass_mₑ": 12, "hole_masses_by_direction_mₑ": {"along b": 9.7, "along a": 12, "along c": 13}, "hole_density_of_states_mass_mₑ": 29, "effective_density_of_valence_states_at_300_K_per_cm3": 3.9e+21, "valence_top_at": "zone-boundary point k = (0.5, 0.5, 0)", "distance_to_the_next_valence_band_of_its_spin_eV": 0.0}, "ground_state": {"method": "r²SCAN+U", "program": "dft", "energy_above_hull_meV_per_atom": 0, "magnetic_order": "antiferromagnetic"}, "notes_on_the_results": {"on_the_method": {"known_error": "We have no test on magnets or on bands as narrow as its holes', whose masses depend strongly on the functional and the U, and whose real carriers often hop as small polarons."}}, "run_times": {"this_property": ["r²SCAN+U single point with band energies, 6 runs (10 atoms, 300 k-points, spin-polarised): from 10 s (bands at 1 k-point) to 31 s (bands at 320 k-points) on 16 vCPUs (AMD EPYC), summing to 2.0 min.", "BoltzTraP2, band interpolation and Boltzmann transport (10 atoms, 6 bands, 619 irreducible k-points): 8 s on 4 vCPUs (AMD EPYC).", "Together these used 32 vCPU-minutes."]}}